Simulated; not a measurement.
{"formula": "Ga4AlSb5", "space_group": "R3m", "property": "point defect", "of": {"defect": "Nd on Ga's site", "site": ["Ga", "3a", 0, 0, 0.2004]}, "method": {"name": "HSE06 supercell at one k-point, with the atoms held where r²SCAN+rVV10 left them after a search in PBEsol, and corrected for its size, with the 4f electrons of Nd held in the core, as many as Nd³⁺ has", "program": "VASP 6.6.1, with our DFT code for the band gap and the permittivities, and pydefect 0.10.1 for the correction", "known_error": "This sort of defect wasn't checked systematically, but donors' levels deeper than 0.1 eV were 0.3 eV from measured ones on average, and anion vacancies' 0.5 eV; any level at which the 4f shell of Nd gains or loses an electron is missing, and so is any charge that needs one."}, "notes": ["Charges from +2 to −2 were calculated, in a supercell of 70 atoms whose images lie 11.4 Å apart. There, at one mean-value k-point, away from Γ, VASP relaxed 23 defect structures with PBEsol, and then, with r²SCAN+rVV10, the best at each charge that the defect held. A relaxation stops, often at its first step in the second functional, once it is predicted to gain under 4 meV more in the first or 8 meV in the second, and that gain is counted. One that runs out of steps may have up to 50 meV left. The size correction (after Kumagai and Oba) uses a static permittivity of 15.0 to 15.2 by axis. Of three sites it is on the one that is lowest at a charge of 0, by 0.09 and 0.10 eV in PBEsol. Its other charges were started only there, and on another site its levels may differ. Of the four sites that Ga has, only three were calculated.", "The 4f electrons of Nd are held in the core, so any band edge, level or trapping that they would bring is left out.", "An electron that might trap itself beside it wasn't sought. Only the nearest neighbours are listed, so longer bonds may be left out.", "The remaining notes are on the crystal's structure and ground state.", "Without spin–orbit coupling, a narrow gap in r²SCAN+rVV10 of a compound of Sb, Te, Hg or Tl can be too wide as well as too narrow.", "With spin–orbit coupling a gap in r²SCAN+rVV10 is usually too narrow, so it needn't be nearer the real one than the gap without."], "values": {"host_band_gap_eV": 0.96, "stable_charges": [0], "transition_levels": []}, "structure": {"cell": {"a": 4.325, "c": 52.961}, "sites": [["Ga", "3a", 0, 0, 0], ["Ga", "3a", 0, 0, 0.2004], ["Ga", "3a", 0, 0, 0.3998], ["Ga", "3a", 0, 0, 0.6002], ["Al", "3a", 0, 0, 0.8], ["Sb", "3a", 0, 0, 0.0499], ["Sb", "3a", 0, 0, 0.2503], ["Sb", "3a", 0, 0, 0.4498], ["Sb", "3a", 0, 0, 0.6501], ["Sb", "3a", 0, 0, 0.8504]], "relaxed_in": "r²SCAN+rVV10", "starting_structure": "a guess, made by putting other elements into another crystal's structure, and relaxing or resizing it with learned potentials"}, "ground_state": {"method": "r²SCAN+rVV10", "program": "our DFT code", "energy_above_hull_meV_per_atom": 1, "magnetic_order": "none"}, "notes_on_the_results": {"notes": ["VASP then ran HSE06 on three of the defect's structures and on the perfect cell, with the atoms held. Those are the states that were stable in r²SCAN or might become so, and the hybrid hasn't tested any other charge. The valence-band top is the perfect cell's highest level, moved by r²SCAN's step from its k-point to the true top, and the gap of 1.0 eV is HSE06's by our DFT code. These values leave out spin–orbit coupling, which narrows the ground state's gap by 0.21 eV.", "The defect is neutral at every Fermi level, with no level found in the gap. No positive state was found to be stable in the gap (though the crossing (+1/0) lies only 0.17 eV inside the valence band). No negative state was found to be stable in the gap (though the crossing (0/−1) lies only 0.42 eV inside the conduction band).", "Counting from the valence-band top, the study from r²SCAN+rVV10's energies, in the same gap, has no level in the gap.", "At a charge of 0, it has 3 Sb at 2.96 Å and 3 Ga at 3.33 Å, where Ga had 4 Sb at 2.65 Å (of which 1 Sb is now 3.64 Å away), and lies 1.5 Å off the site."]}, "run_times": {"this_property": ["Our DFT code, r²SCAN single point, 2 runs (10 atoms): 9 s (49 k-points) and 15 s (169 k-points) on 4 vCPUs (AMD EPYC).", "Our DFT code, r²SCAN single point with band energies, 3 runs (10 atoms, 100 k-points): from 14 s (bands at 7 k-points) to 27 s (bands at 55 k-points) on 4 vCPUs (AMD EPYC), summing to 57 s.", "Our DFT code, HSE06 single point with band energies (10 atoms, 64 k-points, bands at 2 k-points): 2.0 min on 16 vCPUs (AMD EPYC).", "Our DFT code, r²SCAN DFPT Γ-point phonons, permittivity and Born charges with their ground state (10 atoms, 169 k-points, further k-points of its own for the field's response): 4.4 min on 16 vCPUs (AMD EPYC).", "pydefect, finite-size charge corrections, 23 runs: 2 to 3 s each on 4 vCPUs (AMD EPYC), summing to 50 s.", "Its runs, timed or not, include those on the perfect crystal, and the semilocal search for the defect's structures."]}}